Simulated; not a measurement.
{"formula": "Pd0.5Ir0.5Si", "space_group": "Pnma", "property": "random alloy", "of": {"alloy": "Pd1-xIrxSi", "x": 0.5}, "method": {"name": "r²SCAN on a special quasirandom cell of 64 atoms, at 0 K and without the entropy of mixing", "program": "The DFT code, and icet 4.0 for the arrangement", "known_error": "We have no test on such alloys, and in our tests on eight alloys of two metals, the mixing energy missed the measured or fitted one by 17 meV per atom on average, and by 48 in Cu–Au."}, "notes": ["Neither end member was found to have moments, and the cell was calculated without spin.", "The formation energy is relative to fcc Ir, fcc Pd (ferromagnetic in r²SCAN, unlike the real metal; the moments lower that metal by about 10 meV per Pd atom) and diamond Si."], "structure": {"cell": {"a": 5.484, "b": 3.452, "c": 6.116}, "sites": [[{"Pd": 0.5, "Ir": 0.5}, "4c", 0.0006, 0.25, 0.1984], ["Si", "4c", 0.1804, 0.25, 0.5746]], "relaxed_in": "r²SCAN", "starting_structure": "one between the relaxed PdSi and IrSi, both begun in the structure of PdSi, which is a measured one from the Crystallography Open Database"}, "values": {"mixing_energy_meV_per_atom": -51.1, "interaction_parameter_eV_per_shared_site": -0.409, "formation_energy_eV_per_atom": -0.672, "density_g_per_cm3": 10.18, "volume_Å3_per_atom": 14.47, "volume_above_vegards_law_percent": 0.2}, "ground_state": {"method": "r²SCAN", "program": "dft", "energy_above_hull_meV_per_atom": 13}, "notes_on_the_results": {"notes": ["Among measured and predicted phases the hull is of Pd2Si (P-62m), Ir3Si5 (P2_1/c) and Ir3Si4 (Pnma), and lies 64 meV per atom below the end members in this structure, from which the mixing energy is taken.", "The mixing energy takes the end members on the cell's own k-points, and would be −50.4 meV per atom with them on their usual meshes. In our tests on small cells of metals, the k-points left errors of up to 4 meV per atom in the mixing energy.", "The structure is the supercell's average, in PdSi's symmetry, and the atoms lie up to 0.11 Å from its sites. A learned potential took the relaxation's first steps, and DFT finished it."]}, "run_times": {"this_property": ["r²SCAN single point, 5 runs (8 atoms): from 6 s (280 k-points, light settings) to 14 s (90 k-points, spin-polarised) on 4 vCPUs, summing to 52 s.", "r²SCAN relaxation (8 atoms, 320 k-points, 6 steps): 20 s on 4 vCPUs (Intel Xeon Platinum 8488C).", "r²SCAN single point with band energies (8 atoms, 400 k-points, bands at 315 k-points): 14 s on 4 vCPUs (Intel Xeon 6975P-C).", "The learned potential PET-MAD, first guess at the structure, which DFT may not use (8 atoms): 11 s on 4 vCPUs (AMD EPYC).", "r²SCAN single point, 7 runs (8 atoms): from 8 s (320 k-points, light settings) to 55 s (960 k-points) on 4 vCPUs (AMD EPYC), summing to 2.6 min.", "r²SCAN single point (64 atoms, 120 k-points): 4.2 min on 16 vCPUs (AMD EPYC).", "r²SCAN relaxation, 2 runs: 12 s (8 atoms, 320 k-points, 9 steps) and 4.7 min (64 atoms, 4×4×4 k-mesh, 7 steps) on 16 vCPUs (AMD EPYC).", "r²SCAN single point with band energies (8 atoms, 400 k-points, bands at 325 k-points): 9 s on 16 vCPUs (AMD EPYC).", "The learned potential PET-MAD, relaxations of the shaken end members, with the choice of their supercell (64 atoms): 52 s on 4 vCPUs (AMD EPYC).", "icet and the learned potential PET-MAD, search for a special quasirandom structure, and its relaxation to start DFT from (64 atoms): 76 s on 4 vCPUs (AMD EPYC).", "Together these used 2.9 vCPU-hours.", "Its runs, timed or not, include those on its pure end members."]}}